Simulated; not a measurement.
{"formula": "Ti3CrPd12", "space_group": "P4/mmm", "property": "electric field gradients and quadrupole couplings", "method": {"name": "r²SCAN", "program": "our DFT code", "known_error": "In our tests on 74 crystals, none a known magnet or with a U, 83 quadrupole couplings lay typically 10% from the measured ones, but small ones can be far off, and in four salts with nearly degenerate d orbitals Fe's Mössbauer splittings were mostly 1.6 to 3 times too large."}, "notes": ["The gradients are for atoms at rest. Vzz is the tensor's principal value of largest size. A coupling is the size of eQVzz/h, for the isotope's tabulated quadrupole moment Q (Stone, IAEA, INDC(NDS)-0833, 2021). A site's number counts its element's sites in the structure's order.", "The gradients are those of the magnetic state, whose order, uneven filling of the orbitals or slight distortion can give a site a gradient or an asymmetry that the structure's symmetry forbids. Where it makes a site's atoms differ, the largest is given. An NQR line leaves out the hyperfine field of that order, which would split it.", "The remaining notes are on the crystal's structure and ground state.", "A non-collinear magnetic order, of which none was calculated, may be lower.", "r²SCAN can give a metal moments that are too large, or that the real one lacks, and can choose the wrong order."], "caution": "Some of these results are doubtful; see the notes after them.", "structure": {"cell": {"a": 3.894, "c": 15.613}, "sites": [["Ti", "1a", 0, 0, 0], ["Ti", "2g", 0, 0, 0.2535], ["Cr", "1b", 0, 0, 0.5], ["Pd", "1c", 0.5, 0.5, 0], ["Pd", "1d", 0.5, 0.5, 0.5], ["Pd", "2h", 0.5, 0.5, 0.2476], ["Pd", "4i", 0, 0.5, 0.1236], ["Pd", "4i", 0, 0.5, 0.3711]], "relaxed_in": "r²SCAN", "starting_structure": "a calculated one from the Alexandria database"}, "values": {"sites": {"Ti1": {"Vzz_1e21_V_per_m2": -0.16, "asymmetry": 0.0, "Vzz_axis": "along c", "isotope": "49Ti", "quadrupole_coupling_size_MHz": 0.947, "highest_NQR_line_MHz": 0.203}, "Ti2": {"Vzz_1e21_V_per_m2": -0.14, "asymmetry": 0.0, "Vzz_axis": "along c", "isotope": "49Ti", "quadrupole_coupling_size_MHz": 0.827, "highest_NQR_line_MHz": 0.177}, "Cr": {"Vzz_1e21_V_per_m2": -1.28, "asymmetry": 0.0, "isotope": "53Cr", "quadrupole_coupling_size_MHz": 4.66, "highest_NQR_line_MHz": 2.33}, "Pd1": {"Vzz_1e21_V_per_m2": -7.82, "asymmetry": 0.0, "isotope": "105Pd", "quadrupole_coupling_size_MHz": 125, "highest_NQR_line_MHz": 37.4}, "Pd2": {"Vzz_1e21_V_per_m2": -5.12, "asymmetry": 0.0, "isotope": "105Pd", "quadrupole_coupling_size_MHz": 81.7, "highest_NQR_line_MHz": 24.5}, "Pd3": {"Vzz_1e21_V_per_m2": -8.41, "asymmetry": 0.0, "isotope": "105Pd", "quadrupole_coupling_size_MHz": 134, "highest_NQR_line_MHz": 40.3}, "Pd4": {"Vzz_1e21_V_per_m2": -7.79, "asymmetry": 0.06, "isotope": "105Pd", "quadrupole_coupling_size_MHz": 124, "highest_NQR_line_MHz": 37.2}, "Pd5": {"Vzz_1e21_V_per_m2": -6.72, "asymmetry": 0.22, "isotope": "105Pd", "quadrupole_coupling_size_MHz": 107, "highest_NQR_line_MHz": 31.9}}}, "ground_state": {"method": "r²SCAN", "program": "our DFT code", "energy_above_hull_meV_per_atom": 0, "magnetic_order": "antiferromagnetic", "kind_of_order_is_decided_in_this_method": false}, "notes_on_the_results": {"notes": ["At Ti2, a coarser mesh of k-points changes the gradient by 8%.", "The gradient at Pd1, Pd2, Pd3, Pd4 and Pd5 is what is left of large parts that cancel. In our repeats of gradients over 0.3 × 10²¹ V/m² that passed our other checks, our DFT code's and VASP's sizes differed by over a quarter at 3 of 36 sites of Pd and 12 of 55 of Pt.", "At Cr, Pd1, Pd2, Pd3, Pd4 and Pd5, a coarser mesh of k-points may change the gradient by up to a quarter, or by 0.04 × 10²¹ V/m² where it is small.", "The remaining notes are on the crystal's structure and ground state.", "The magnetic order is undecided, since the lowest states are too close to rank with confidence."]}, "run_times": {"this_property": ["Our DFT code, r²SCAN single point with electric field gradients, 2 runs (32 atoms, spin-polarised): 1.8 min (128 k-points) and 2.4 min (256 k-points) on 16 vCPUs (AMD EPYC)."]}}